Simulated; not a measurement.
{"formula": "EuPO4", "space_group": "P2_1/c", "property": "the elastic constants, and the bulk, shear and Young's moduli, in a hybrid", "method": {"name": "small strains in a hybrid, starting from the crystal as relaxed in HSEsol", "program": "dft", "run_in": "HSEsol", "as_run": ["The DFT code strained the relaxed crystal in HSEsol. Its stresses aren't corrected for its coarse k-mesh, since r²SCAN may not hold this insulator's state."], "in_general": "The crystal is strained slightly along each independent direction, in the hybrid that relaxed it and its own magnetic order. Each cell's atoms are relaxed on a coarse k-mesh, and r²SCAN's change of stress on a fine one corrects for that, except in a magnetic or correlated insulator, or where a strain nearly closes r²SCAN's gap. The moduli are Hill's means at 0 K. The DFT code relaxes the crystal and each strained cell's atoms, and gives the stresses. Our own scripts combine them and fit the constants."}, "caution": "Some of these results are doubtful; see the notes after them.", "values": {"bulk_modulus_in_GPa": 133, "shear_modulus_in_GPa": 66, "Young's_modulus_in_GPa": 169}, "structure": {"cell": {"a": 6.296, "b": 6.831, "c": 7.96, "beta": 126.18}, "sites": [["Eu", "4e", 0.1865, 0.1567, 0.2808], ["P", "4e", 0.3101, 0.6618, 0.1973], ["O", "4e", 0.1188, 0.664, 0.6165], ["O", "4e", 0.1855, 0.5031, 0.2487], ["O", "4e", 0.342, 0.6023, 0.0279], ["O", "4e", 0.4082, 0.2112, 0.1206]], "relaxed_in": "HSEsol", "starting_structure": "a measured one from the Crystallography Open Database"}, "notes_on_the_results": {"notes": ["The DFT code strained the relaxed crystal in HSEsol. Its stresses aren't corrected for its coarse k-mesh, since r²SCAN may not hold this insulator's state.", "Elastic constants in GPa (atoms relaxed under strains of about 1%, x along a and y in the plane of a and b): C₁₁ = 268, C₁₂ = 74.9, C₁₃ = 84.9, C₂₂ = 250, C₂₃ = 83.5, C₃₃ = 208, C₄₄ = 62.3, C₅₅ = 59.0, C₆₆ = 57.8, C₁₅ = 2.2, C₂₅ = −18.6, C₃₅ = −17.7, C₄₆ = −13.8.", "A polycrystal, by Hill's mean: bulk modulus 133 GPa, shear modulus 65.7 GPa, Young's modulus 169 GPa, Poisson's ratio 0.29."]}, "run_times": {"this_calculation": ["HSEsol relaxation in a fixed cell for the elastic constants, 9 runs (24 atoms, 36 k-points, spin-polarised): from 33 min (6 steps) to 74 min (7 steps) on 16 vCPUs, summing to 8.2 h."]}}